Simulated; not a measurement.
{"formula": "Tl3YSe3", "space_group": "P2_1/m", "property": "electric field gradients and quadrupole couplings", "method": {"name": "r²SCAN+rVV10", "program": "dft", "known_error": "In our tests on 74 crystals, 83 quadrupole couplings of various elements lay typically 10% from the measured ones, and within 25% four times in five, though small ones can be far off."}, "notes": ["The gradients are for atoms at rest. Vzz is the tensor's principal value of largest size. A site's number counts its element's sites in the structure's order.", "Spin–orbit coupling is left out, which can move the gradients at and beside Tl. In our tests it moved some heavy elements' by next to nothing, and Bi's in Bi₂Se₃ by over half.", "We haven't compared a gradient at Tl1, Tl2 and Tl3 with measurement, so the known error doesn't cover it.", "The remaining notes are on the crystal's structure and ground state.", "Without spin–orbit coupling, a narrow gap in r²SCAN+rVV10 of a compound of Sb, Te, Hg or Tl can be too wide as well as too narrow.", "With spin–orbit coupling a gap in r²SCAN+rVV10 is usually too narrow, so it needn't be nearer the real one than the gap without."], "structure": {"cell": {"a": 8.795, "b": 4.175, "c": 12.036, "beta": 97.18}, "sites": [["Tl", "2e", 0.1012, 0.25, 0.3485], ["Tl", "2e", 0.1784, 0.25, 0.8547], ["Tl", "2e", 0.6714, 0.25, 0.8867], ["Y", "2e", 0.6093, 0.25, 0.3833], ["Se", "2e", 0.167, 0.25, 0.602], ["Se", "2e", 0.5765, 0.25, 0.1457], ["Se", "2e", 0.6164, 0.25, 0.6215]], "relaxed_in": "r²SCAN+rVV10", "starting_structure": "a calculated one from the Alexandria database"}, "values": {"sites": {"Tl1": {"Vzz_1e21_V_per_m2": -5.98, "asymmetry": 0.79}, "Tl2": {"Vzz_1e21_V_per_m2": -10.7, "asymmetry": 0.15}, "Tl3": {"Vzz_1e21_V_per_m2": -9.75, "asymmetry": 0.36}, "Y": {"Vzz_1e21_V_per_m2": 1.06, "asymmetry": 0.26}, "Se1": {"Vzz_1e21_V_per_m2": 11.3, "asymmetry": 0.05, "Vzz_axis": "along c (towards a neighbouring Tl)"}, "Se2": {"Vzz_1e21_V_per_m2": -12.5, "asymmetry": 0.15, "Vzz_axis": "towards a neighbouring Y"}, "Se3": {"Vzz_1e21_V_per_m2": 1.97, "asymmetry": 0.41, "Vzz_axis": "at 56° to its shortest bond (to Y)"}}}, "ground_state": {"method": "r²SCAN+rVV10", "program": "dft", "energy_above_hull_meV_per_atom": 8, "magnetic_order": "none"}, "notes_on_the_results": {"notes": ["By Löwdin's projections, Se1's p orbital along the axis of Vzz holds 1.45 electrons, and the two across it 1.60 each on average; Se2's p orbital along the axis of Vzz holds 1.63 electrons, and the two across it 1.47 each on average; Se3's p orbital along the axis of Vzz holds 1.55 electrons, and the two across it 1.58 each on average. These counts move charge from anions to cations, so they compare only between sites with like neighbours, and to about 0.03 electron. In our tests an imbalance of under 0.2 electron followed the gradient poorly."]}, "run_times": {"this_property": ["r²SCAN+rVV10 single point with electric field gradients (14 atoms, 96 k-points): 10 s on 16 vCPUs (AMD EPYC).", "r²SCAN+rVV10 single point (14 atoms, 96 k-points): 20 s on 16 vCPUs (Intel Xeon).", "Together these used 8.0 vCPU-minutes."]}}